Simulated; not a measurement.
{"formula": "In2O3", "space_group": "Ia-3", "property": "a dopant's or impurity's charge states, levels and formation energy", "of": {"defect": "Mn on In's site", "site": ["In", "24d", 0.2839, 0, 0.25]}, "series": ["Guests on In's site in In2O3 (Ia-3)", "Mn on In's site in different crystals"], "results": {"r²SCAN": {"method": {"name": "r²SCAN supercell at one k-point, searched from several starting structures in PBEsol, corrected for its size, and set against HSE06's band edges, with the energies of the states that are stable or nearly so from a larger supercell of 160 atoms", "program": "VASP 6.6.1 for the supercells and the alignment of the band edges, and our DFT code for the host's permittivities, gap in HSE06 and competing phases, with our own scripts for the search, the relaxations and the size correction", "known_error": "As it's run here, against 45 measured levels of 3d metals on a site (19 in Si or Ge), this method was 0.21 eV off on average, or 17% of the gap (101% at worst), and mostly too high, where guessing mid-gap is 24% off. Any that it didn't find in the gap (8) count as at its edge. That missed our pass mark, since it often mistook the change from one guest to another. As it's run here, 30 levels of 3d metals were 0.19 eV from measured ones on average, or 22% of their mean depth, and mostly too high. Any that it didn't find in the gap (1) count as at its edge. The tests of the method as it's run here weren't blind: the calculation, and our rules for which values count, were refined after results on those cases had been seen, though nothing was fitted to them. With earlier builds and no larger supercell, a blind test passed our mark on 28 levels of Ti to Cu, nearly all in tetrahedral semiconductors, whose depths were 0.18 eV from measured ones on average (21% of the mean depth), though both in gaps of over 3.5 eV were 0.8 eV too high. Formation energies were checked only for 8 interstitial 3d metals in Si, and were 0.43 eV (16%) from measured ones on average, and mostly too low.", "formation_energies": "They are VASP's, all lowered by 0.02 eV, which is our DFT code's difference from it on single points at a charge of +1, each with its own elements. That is because VASP's PAW files here are lighter."}, "values": {"host_band_gap_in_HSE06_eV": 2.6, "stable_charges": [2, 1, 0], "further_charges_may_be_stable": true, "transition_levels": [{"charges": "+2/+1", "above_valence_band_eV": 0.48, "below_conduction_band_eV": 2.12}, {"charges": "+1/0", "above_valence_band_eV": 2.15, "below_conduction_band_eV": 0.46}], "formation_energy_with_fermi_level_at_valence_band_top_eV": {"+3": -2.12, "+2": -2.13, "+1": -1.65, "0": 0.5}, "formation_energy_with_fermi_level_in_mid_gap_eV": -0.35, "growth_for_these_energies": {"favours_the_defect": "most", "chemical_potentials_from_elements_at_0_K_eV": {"Mn": -2.98, "In": -2.22}, "in_equilibrium_with": ["solid MnInO₃ from the Materials Project"]}, "unpaired_electrons": {"+2": 2, "+1": 3, "0": 4}}, "bader_charges": {"method": "Bader's partition of r²SCAN's density in our DFT code, on VASP's structures and spins, in units of e. They are usually much smaller than formal charges.", "by_the_cell's_charge": {"+2": {"guest": 2.04, "atom_that_it_replaces": 1.95, "nearest_neighbours": [{"element": "O", "count": 6, "mean_charge": -1.15, "in_the_perfect_crystal": -1.3}]}, "+1": {"guest": 1.99, "atom_that_it_replaces": 1.95, "nearest_neighbours": [{"element": "O", "count": 6, "mean_charge": -1.21, "in_the_perfect_crystal": -1.3}]}, "0": {"guest": 1.81, "atom_that_it_replaces": 1.95, "nearest_neighbours": [{"element": "O", "count": 6, "mean_charge": -1.28, "in_the_perfect_crystal": -1.3}]}}}, "second_code": {"method": "Our DFT code repeated the stable states in r²SCAN as single points on VASP's structures and spins, with its own PAW files and its own energies of the elements. It then searched each for a lower electronic state, with the spin free and the atoms held. The structures, the band edges, any change in a larger supercell and any hydrogen-like estimate are taken from the first calculation, so those aren't checked.", "levels_above_valence_band": {"(+2/+1)": {"VASP_eV": 0.48, "dft_eV": 0.52, "difference_as_percent_of_the_gap": 1.4}, "(+1/0)": {"VASP_eV": 2.15, "dft_eV": 2.19, "difference_as_percent_of_the_gap": 1.7}}, "formation_energy_from_the_elements_in_mid_gap": {"VASP_eV": -1.09, "dft_eV": -1.11, "difference_as_percent": -1.6}, "search_by_charge": {"+2": "It found no state more than 0.05 eV lower.", "+1": "It found no state more than 0.05 eV lower.", "0": "It found no state more than 0.05 eV lower."}}}, "HSE06": {"method": {"name": "HSE06 supercell at one k-point, with the atoms relaxed from where r²SCAN left them after a search in PBEsol, and also from where the other hybrid did, and corrected for its size, with r²SCAN's changes of energy in a larger supercell of 160 atoms", "program": "Our DFT code, after the semilocal runs in VASP 6.6.1, with our own scripts for the search, the relaxations and the size correction", "known_error": "As it's run here, against 45 measured levels of 3d metals on a site (19 in Si or Ge), this method was 0.18 eV off on average, or 16% of the gap (101% at worst), where guessing mid-gap is 24% off. Any that it didn't find in the gap (7) count as at its edge. That missed our pass mark, since it often mistook the change from one guest to another. As it's run here, 30 levels of 3d metals were 0.18 eV from measured ones on average, or 21% of their mean depth. Any that it didn't find in the gap (5) count as at its edge. The tests of the method as it's run here weren't blind: the calculation, and our rules for which values count, were refined after results on those cases had been seen, though nothing was fitted to them."}, "values": {"host_band_gap_eV": 2.61, "stable_charges": [2, 1, 0], "further_charges_may_be_stable": true, "transition_levels": [{"charges": "+2/+1", "above_valence_band_eV": 0.11, "below_conduction_band_eV": 2.49}, {"charges": "+1/0", "above_valence_band_eV": 1.52, "below_conduction_band_eV": 1.09}]}}, "DD-RSH-CAM": {"method": {"name": "DD-RSH-CAM supercell at one k-point, with the atoms relaxed from where r²SCAN left them after a search in PBEsol, and also from where the other hybrid did, and corrected for its size, with r²SCAN's changes of energy in a larger supercell of 160 atoms", "program": "Our DFT code, after the semilocal runs in VASP 6.6.1, with our own scripts for the search, the relaxations and the size correction", "known_error": "As it's run here, against 42 measured levels of 3d metals on a site (19 in Si or Ge), this method was 0.23 eV off on average, or 19% of the gap (89% at worst), where guessing mid-gap is 24% off. Any that it didn't find in the gap (7) count as at its edge. That missed our pass mark, since it often mistook the change from one guest to another. It gave no value for 3 more. As it's run here, 27 levels of 3d metals were 0.44 eV from measured ones on average, or 51% of their mean depth. We count that as a miss. Any that it didn't find in the gap (7) count as at its edge. It gave no value for 3 more, which may be the harder ones. The tests of the method as it's run here weren't blind: the calculation, and our rules for which values count, were refined after results on those cases had been seen, though nothing was fitted to them."}, "values": {"host_band_gap_eV": 3.68, "stable_charges": [2, 1, 0], "further_charges_may_be_stable": true, "transition_levels": [{"charges": "+2/+1", "above_valence_band_eV": 1.17, "below_conduction_band_eV": 2.5}, {"charges": "+1/0", "above_valence_band_eV": 1.45, "below_conduction_band_eV": 2.23}], "capture_of_a_carrier": {"charge_before": 1, "captures": "electron", "zero_phonon_line_eV": 2.23, "relaxation_energy_eV": 1.47, "mean_phonon_energy_meV": 63, "huang_rhys_factor": 23.3, "classical_barrier_to_nonradiative_capture_eV": 0.1, "emission_peak_if_radiative_eV": null, "emission_width_at_300_K_eV": null}}}}, "formation_energy_from_the_elements_in_mid_gap": {"about": "The guest comes from its element at 0 K, and any atom that it replaces returns to its own, so no compound limits their chemical potentials. The Fermi level is in the middle of HSE06's gap, and each method has its own lowest charge there. The elements have r²SCAN's structures and magnetic orders in each method, but for weak moments and moves worth under 0.05 eV, and any change that r²SCAN found in a larger supercell is added in each. Unless it's noted otherwise, the r²SCAN and rev-vdW-DF2 values are VASP's, shifted by our DFT code's difference from it on single points in r²SCAN. The HSE06 value comes from the same code and supercells as its levels, with no dispersion forces. The rev-vdW-DF2 value comes from single points in VASP on r²SCAN's structures and spins, at each charge within 0.5 eV of the lowest in r²SCAN. HSE06's and rev-vdW-DF2's formation energies haven't been checked against measurements. HSE06's value rests on elemental Mn, and a hybrid is poorly suited to a magnetic metal.", "r²SCAN": {"program": "VASP, shifted towards our DFT code", "charge": 1, "energy_eV": -1.11}, "HSE06": {"program": "our DFT code", "charge": 1, "energy_eV": -0.92, "by_charge_with_fermi_level_at_valence_band_top_eV": {"+2": -2.34, "+1": -2.23, "0": -0.71}}, "rev-vdW-DF2": {"program": "VASP, shifted towards our DFT code", "charge": 1, "energy_eV": -1.17}, "agreement": {"on_the_sign": "they agree", "spread_eV": 0.25, "spread_as_percent_of_the_mean_size": 23}}, "explaining_quantities": {"about": "These are for the first supercell, and the charges that came out stable, except those whose energy is only an estimate. Each functional relaxes from the last one's structure, and stops once it's predicted to gain under 8 meV more (16 in r²SCAN, after its first step), so distances may be a few hundredths of an Å off its own minimum, or still the last one's. One k-point can split bonds that should be equal, by as much as 6% for a soft centre in a narrow gap, and so a splitting of that size doesn't show a real distortion. A guest's move off its site may be false too. Orbitals are Kohn–Sham ones at the supercell's one k-point, which misses the band edges, and count from that functional's own valence-band top with no correction for the cell's charge, so they aren't transition levels. The nearest atoms needn't all be bonded.", "host_band_edges_on_r²SCAN's_structure_with_the_mean_potentials_aligned": {"r²SCAN": {"valence_band_top_eV": 0.0, "conduction_band_bottom_eV": 1.66}, "HSE06": {"valence_band_top_eV": -0.75, "conduction_band_bottom_eV": 1.85}}, "host_static_permittivity_in_r²SCAN_principal_values": [10.5, 10.5, 10.5], "r²SCAN": {"moments_and_shares": "within VASP's atomic spheres", "nearest_atoms_of_the_replaced_atom_Å": {"O": [2.14, 2.14, 2.21, 2.21, 2.23, 2.23]}, "by_charge": {"+2": {"nearest_atoms_Å": {"O": [1.85, 1.85, 1.86, 1.86, 2.07, 2.07]}, "guest_off_its_site_Å": 0.03, "largest_move_of_a_host_atom_Å": 0.38, "the_cell's_moment_μB": 2, "moment_on_the_guest_μB": 2.37, "highest_filled_orbital": {"eV": -0.08, "percent_on_the_guest": 3}, "lowest_empty_orbital": {"eV": 0.35, "percent_on_the_guest": 40}}, "+1": {"nearest_atoms_Å": {"O": [1.93, 1.93, 1.97, 1.97, 2.01, 2.01]}, "guest_off_its_site_Å": 0.04, "largest_move_of_a_host_atom_Å": 0.26, "the_cell's_moment_μB": 3, "moment_on_the_guest_μB": 2.96, "highest_filled_orbital": {"eV": 0.07, "percent_on_the_guest": 22}, "lowest_empty_orbital": {"eV": 2.15, "percent_on_the_guest": 55}}, "0": {"nearest_atoms_Å": {"O": [1.93, 1.93, 2.06, 2.12, 2.23, 2.25]}, "guest_off_its_site_Å": 0.09, "largest_move_of_a_host_atom_Å": 0.21, "the_cell's_moment_μB": 4, "moment_on_the_guest_μB": 3.76, "highest_filled_orbital": {"eV": 1.21, "percent_on_the_guest": 54}, "lowest_empty_orbital": {"eV": 2.56, "percent_on_the_guest": 31}}}}, "HSE06": {"moments_and_shares": "Hirshfeld's and Voronoi's, in our DFT code", "nearest_atoms_of_the_replaced_atom_Å": {"O": [2.14, 2.14, 2.2, 2.21, 2.22, 2.23]}, "by_charge": {"+2": {"nearest_atoms_Å": {"O": [1.89, 1.89, 1.9, 1.96, 2.0, 2.02]}, "guest_off_its_site_Å": 0.11, "largest_move_of_a_host_atom_Å": 0.55, "the_cell's_moment_μB": 2, "moment_on_the_guest_μB": 2.94, "highest_filled_orbital": {"eV": -0.07, "percent_on_the_guest": 0}, "lowest_empty_orbital": {"eV": 1.7, "percent_on_the_guest": 2}}, "+1": {"nearest_atoms_Å": {"O": [1.93, 1.93, 1.97, 1.97, 2.01, 2.01]}, "guest_off_its_site_Å": 0.04, "largest_move_of_a_host_atom_Å": 0.25, "the_cell's_moment_μB": 3, "moment_on_the_guest_μB": 3.03, "highest_filled_orbital": {"eV": -0.03, "percent_on_the_guest": 3}, "lowest_empty_orbital": {"eV": 3.1, "percent_on_the_guest": 46}}, "0": {"nearest_atoms_Å": {"O": [1.93, 1.93, 2.06, 2.12, 2.25, 2.28]}, "guest_off_its_site_Å": 0.09, "largest_move_of_a_host_atom_Å": 0.21, "the_cell's_moment_μB": 4, "moment_on_the_guest_μB": 3.78, "highest_filled_orbital": {"eV": 0.65, "percent_on_the_guest": 29}, "lowest_empty_orbital": {"eV": 3.56, "percent_on_the_guest": 3}}}}, "DD-RSH-CAM": {"moments_and_shares": "Hirshfeld's and Voronoi's, in our DFT code", "nearest_atoms_of_the_replaced_atom_Å": {"O": [2.14, 2.14, 2.21, 2.21, 2.22, 2.22]}, "by_charge": {"+4": {"is_settled": false, "nearest_atoms_Å": {"O": [1.88, 1.9, 1.9, 1.94, 1.97, 2.02]}, "guest_off_its_site_Å": 0.1, "largest_move_of_a_host_atom_Å": 0.58, "the_cell's_moment_μB": 4, "moment_on_the_guest_μB": 3.23, "highest_filled_orbital": {"eV": 0.07, "percent_on_the_guest": 0}, "lowest_empty_orbital": {"eV": 3.87, "percent_on_the_guest": 0}}, "+2": {"nearest_atoms_Å": {"O": [1.9, 1.9, 1.9, 1.98, 1.99, 2.02]}, "guest_off_its_site_Å": 0.12, "largest_move_of_a_host_atom_Å": 0.54, "the_cell's_moment_μB": 2, "moment_on_the_guest_μB": 3.28, "highest_filled_orbital": {"eV": -0.07, "percent_on_the_guest": 0}, "lowest_empty_orbital": {"eV": 3.77, "percent_on_the_guest": 2}}, "+1": {"nearest_atoms_Å": {"O": [1.94, 1.94, 1.98, 1.98, 2.0, 2.0]}, "guest_off_its_site_Å": 0.04, "largest_move_of_a_host_atom_Å": 0.24, "the_cell's_moment_μB": 3, "moment_on_the_guest_μB": 3.38, "highest_filled_orbital": {"eV": -0.03, "percent_on_the_guest": 1}, "lowest_empty_orbital": {"eV": 4.08, "percent_on_the_guest": 42}}, "0": {"nearest_atoms_Å": {"O": [1.93, 1.94, 2.06, 2.1, 2.29, 2.32]}, "guest_off_its_site_Å": 0.09, "largest_move_of_a_host_atom_Å": 0.21, "the_cell's_moment_μB": 4, "moment_on_the_guest_μB": 3.89, "highest_filled_orbital": {"eV": 0.16, "percent_on_the_guest": 10}, "lowest_empty_orbital": {"eV": 4.67, "percent_on_the_guest": 1}}}}}, "structure": {"host": {"relaxed_in": "r²SCAN", "relaxed_by": "our DFT code", "cell": {"a": 10.157}, "sites": [["In", "8a", 0, 0, 0], ["In", "24d", 0.2839, 0, 0.25], ["O", "48e", 0.0954, 0.1401, 0.6322]], "starting_structure": "a measured one from the Crystallography Open Database"}, "defect_in_r²SCAN": {"supercell_vectors_Å": [[0.0, 0.0, -10.157], [0.0, 10.157, 0.0], [10.157, 0.0, 0.0]], "the_16_nearest_atoms_from_the_guest_by_charge_Å": {"+2": [["O", -1.34, -0.85, -0.96], ["O", -1.34, 0.85, 0.96], ["O", 0.56, 1.16, -1.34], ["O", 0.56, -1.16, 1.34], ["O", 1.2, 1.28, 1.1], ["O", 1.2, -1.28, -1.1], ["In", -0.28, 2.18, 2.52], ["In", -0.28, -2.18, -2.52], ["In", 2.24, 0.01, 2.52], ["In", 2.24, -0.01, -2.52], ["In", 2.23, 2.53, -0.3], ["In", 2.23, -2.53, 0.3], ["In", -2.83, 0.03, -2.54], ["In", -2.83, -0.03, 2.54], ["O", 3.54, -0.98, 1.11], ["O", 3.54, 0.98, -1.11]], "+1": [["O", -1.41, -0.86, -0.99], ["O", -1.41, 0.87, 0.99], ["O", 0.54, 1.24, -1.43], ["O", 0.54, -1.25, 1.43], ["O", 1.14, -1.25, -1.07], ["O", 1.14, 1.25, 1.07], ["In", 2.15, 0.03, -2.52], ["In", 2.15, -0.03, 2.53], ["In", 2.14, -2.53, 0.34], ["In", -0.36, 2.16, 2.51], ["In", -0.36, -2.16, -2.51], ["In", 2.14, 2.53, -0.34], ["O", 3.49, 0.98, -1.12], ["O", 3.49, -0.98, 1.12], ["In", -2.88, -0.03, 2.52], ["In", -2.88, 0.03, -2.52]], "0": [["O", -1.37, 0.89, 1.02], ["O", -1.38, -0.87, -1.02], ["O", 1.22, -1.25, -1.08], ["O", 1.24, 1.31, 1.11], ["O", 0.82, -1.33, 1.59], ["O", 0.82, 1.38, -1.58], ["In", -0.24, -2.14, -2.5], ["In", -0.23, 2.17, 2.5], ["In", 2.24, -2.49, 0.36], ["In", 2.25, 0.06, -2.51], ["In", 2.26, -0.01, 2.52], ["In", 2.24, 2.53, -0.35], ["In", -2.77, -0.01, 2.53], ["In", -2.77, 0.05, -2.53], ["In", -2.78, -2.51, -0.33], ["In", -2.78, 2.55, 0.33]]}}}, "notes": {"on all the methods": ["Charges from +4 to 0 were calculated, in a supercell of 80 atoms whose images lie 10.2 Å apart. There, at one mean-value k-point, away from Γ, VASP relaxed 75 defect structures with PBEsol, and then, with r²SCAN, the best at each charge that the defect held. A relaxation stops, often at its first step in the second functional, once it is predicted to gain under 4 meV more in the first or 8 meV in the second (16 after its first step), and that gain is counted. One that runs out of steps may have up to 50 meV left. The size correction (after Kumagai and Oba) uses a static permittivity of 10.5. Of the structures in PBEsol, 16 began from random distortions on the reported site, at charges of +3, +2, +1 and 0. Where PBEsol left other forms near the best there, the lowest few were relaxed in r²SCAN too. That stage found no clearly lower state that is counted. Each of two sites of In had its own search through the charges. The numbers here are for the site In2, on which the defect costs least in r²SCAN, to within 0.05 eV, at a charge of 0.", "The levels on the other site are only for information, and are from r²SCAN's energies in the first supercell, counted from HSE06's valence-band top. On In1 it costs 0.30 eV less in mid-gap, and has (+1/0) not settled. So a lower state on another site may have been missed.", "Only the nearest neighbours are listed, so longer bonds may be left out.", "An element's sites are numbered in the order in which the structure lists them.", "Every value leaves out spin–orbit coupling, which in r²SCAN hardly changes the host's gap.", "The host was relaxed with its symmetry kept. On a coarser k-mesh that both codes took, VASP's gap with the supercell's PAW files differs from our DFT code's in HSE06 by +0.003 eV (+0.1%), and in DD-RSH-CAM by −0.003 eV (−0.1%).", "DD-RSH-CAM's share of exact exchange comes from the electronic permittivity in r²SCAN, and wasn't made self-consistent. Fitted to the screening in the random-phase approximation on r²SCAN's bands, its inverse range is 1.40 Å⁻¹.", "The search can still miss a lower structure. In 91 settled defects of a random sample, twelve further random starting structures at each charge that they held lowered the least energy at some Fermi level by over 0.1 eV in 11, in r²SCAN's first supercell. The median of those falls was 0.4 eV (17% of the gap), and the largest 1.9 eV. Counting unstable charges too, 27 of 424 states fell by over 0.1 eV. This record's values include no such further random structures.", "To scale any error here, 0.1 eV is 3.8% of this crystal's gap in HSE06. The tests and other runs of ours that the methods' notes cite mostly used earlier builds of the programs."], "on r²SCAN": ["Aligned by the mean electrostatic potential, HSE06's valence-band top lies 0.75 eV below r²SCAN's, and its conduction-band bottom 0.19 eV above r²SCAN's, whose gap is 1.66 eV with the supercell's settings. Unless it is said below, a deep level stays put while those edges move, so its depth changes by that edge's shift.", "With r²SCAN, VASP also relaxed the states that are stable or nearly so in a larger supercell, of 160 atoms whose images lie 14.4 Å apart, and corrected them likewise. That changed their energies by −0.08 eV at +2, −0.04 eV at +1 and 0.00 eV at 0. One more state was run in that cell, but at a charge of +3, a carrier that was held in the first cell didn't stay localised there by our test, which can be too strict, so its energy is less sure. The results include those changes, while the structures and the relaxation that follows a capture are the first cell's. Any other charge takes the change of the nearest one that was repeated. Counting from the valence-band top, the first cell alone gave (+2/+1) at 0.44 eV; (+1/0) at 2.11 eV.", "At a charge of +2, with two unpaired electrons and 82% of the atoms' spin on one Mn, it has 6 O at 1.85 to 2.07 Å, where In had 6 O at 2.14 to 2.23 Å. At a charge of +1, with three unpaired electrons and 94% of the atoms' spin on one Mn, it has 6 O at 1.93 to 2.01 Å, where In had 6 O at 2.14 to 2.23 Å. At a charge of 0, with four unpaired electrons and 94% of the atoms' spin on one Mn, it has 6 O at 1.93 to 2.25 Å, where In had 6 O at 2.14 to 2.23 Å.", "Of that relaxation, 0.22 eV is the correction for the cell's size, mostly for the ions' polarisation beyond it. The motion and its forces are only those within the cell. By the forces that set off that motion, the phonons' mean energy is 65 meV, and so the Huang–Rhys factor is 11. That makes the band 0.50 eV wide at half its height in the cold, and 0.55 eV at 300 K. The two states' parabolas cross 0.71 eV up, which is the classical barrier to capture without light. Any error in HSE06's gap passes into these energies. Stiff modes rule the phonons' mean energy, so the Huang–Rhys factor is a lower bound. This isn't the light of a transition within Mn's own d or f shells, which wasn't calculated. In our tests of an earlier version of this method in GaN, emission peaks were 0.15 to 0.9 eV too low, or 4 to 26% of its gap.", "Where Mn has a partly filled d or f shell, its levels are less sure, since r²SCAN misplaces such a shell. At a charge of +4 a state with four unpaired electrons lay lowest in PBEsol, but had some of its charge in a band. So the one that was kept, with no unpaired electrons, may be an excited state, and that charge more stable than it seems. No run was made at a negative charge, since the search stops where PBEsol shows no level of the defect's own for more electrons, so such a state isn't ruled out.", "No formation energy is given at a charge of +4, where the spin that lay lowest in PBEsol had some of its charge in a band, so that the one that was kept may be an excited state.", "O₂ is taken as no richer than at 1000 K and 1 bar, and all else is at 0 K. With the Fermi level less than 1.65 eV above the valence-band top its energy is below zero, so it would form until it had pushed the Fermi level back.", "At a charge of +3, where it isn't stable, the last carriers may be the band's own, which only so small a cell holds near the defect. The level (+2/+1) lies inside r²SCAN's own valence band, and would leave the gap if it moved with that edge to HSE06's. By this method, the last hole at a charge of +2 is bound hardly more deeply, if at all, than one that traps itself in the perfect crystal, which gains 0.34 eV with its self-interaction avoided. So it may belong or pass to the host, and that charge may not be stable. HSE06 often makes so wide a gap too narrow, by a few tenths of an eV or, in the widest, by over 2 eV, so levels may lie further from one edge or both than is given, and one just inside the true gap may be missed. The edges' error also passes into the formation energies of charged states, and of those with a shallow or localised carrier.", "The chemical potentials rest on energies at 0 K in r²SCAN, by our DFT code, of the elements, the host and any competing phases, each relaxed within its symmetry and searched for lower magnetic states in small cells. Those phases were picked from lists of known and predicted crystals by earlier calculations and learned potentials' estimates, so one may have been missed. Unmeasured cells that seem to be only the host with a little of the guest weren't counted.", "The formation energy depends only on the difference between the two chemical potentials, and other pairs may give the same."], "on HSE06": ["Our DFT code then relaxed the perfect cell and eight of the defect's structures in HSE06, on the same lattice. The perfect cell's atoms hardly moved. The valence-band top and the gap of 2.61 eV are HSE06's by our DFT code for the crystal's own cell, whose atoms were relaxed likewise, but on a k-mesh and with its symmetry kept. That hardly changed the gap.", "At each structure's end our DFT code searched for a lower electronic state, with the net spin free. The atoms were held in that search, so it can miss a state that is lower only once they have moved. For the states that count it found none more than 0.03 eV lower.", "At a charge of +4 the defect was also relaxed from the structure and spin that it has in DD-RSH-CAM, which gave no clearly lower state that it holds tightly. At a charge of +2 the defect was also relaxed from the structure and spin that it has in DD-RSH-CAM, which gave the state that counts, whose gain on relaxing is from there.", "With r²SCAN, VASP also relaxed the states that are stable or nearly so in a larger supercell, of 160 atoms whose images lie 14.4 Å apart, and corrected them likewise. That changed their energies by −0.08 eV at +2, −0.04 eV at +1 and 0.00 eV at 0. One more state was run in that cell, but at a charge of +3, a carrier that was held in the first cell didn't stay localised there by our test, which can be too strict, so its energy is less sure. HSE06 wasn't run in that cell, and its energies at those charges are given the same changes. Any other charge takes the change of the nearest one that was repeated.", "No negative state was found to be stable in the gap.", "Counting from the valence-band top, the study from r²SCAN's energies, in the same gap, has (+2/+1) at 0.48 eV; (+1/0) at 2.15 eV.", "At a charge of +2, with two unpaired electrons and 73% of the atoms' spin on one Mn, it has 6 O at 1.89 to 2.02 Å, where In had 6 O at 2.14 to 2.23 Å. At a charge of +1, with three unpaired electrons and 94% of the atoms' spin on one Mn, it has 6 O at 1.93 to 2.01 Å, where In had 6 O at 2.14 to 2.23 Å. At a charge of 0, with four unpaired electrons and 94% of the atoms' spin on one Mn, it has 6 O at 1.93 to 2.28 Å, where In had 6 O at 2.14 to 2.23 Å.", "The defect's own relaxation in HSE06 gained 0.63 eV at +4, 0.40 eV at +3, 0.03 eV at +2, 0.01 eV at +1 and 0.02 eV at 0.", "Of that relaxation, 0.26 eV is the correction for the cell's size, mostly for the ions' polarisation beyond it. The motion and its forces are only those within the cell. By the forces that set off that motion, the phonons' mean energy is 45 meV, and so the Huang–Rhys factor is 23. That makes the band 0.51 eV wide at half its height in the cold, and 0.61 eV at 300 K. The two states' parabolas cross 0.05 eV up, which is the classical barrier to capture without light. Any error in HSE06's gap passes into these energies. Stiff modes rule the phonons' mean energy, so the Huang–Rhys factor is a lower bound. This isn't the light of a transition within Mn's own d or f shells, which wasn't calculated. By these energies so much of what the capture frees goes to phonons that it would hardly give light, so its peak and width are only for information. This hybrid's light, as it's calculated here, wasn't checked against measurement.", "Where Mn has a partly filled d or f shell, its levels are less sure, since its starting structures and spins come from semilocal functionals, and a hybrid too can misplace such a shell. No run was made at a negative charge, since the search stops where PBEsol shows no level of the defect's own for more electrons, so such a state isn't ruled out. That near the valence-band top, and at so high a charge, (+2/+1) may not lie in the gap at all, given the error of the correction for the cell's size.", "In the study in r²SCAN, the last hole at a charge of +2 is bound hardly more deeply, if at all, than one that traps itself in the perfect crystal, which gains 0.34 eV with its self-interaction avoided. So it may belong or pass to the host, and that charge may not be stable. HSE06 often makes so wide a gap too narrow, by a few tenths of an eV or, in the widest, by over 2 eV, so levels may lie further from one edge or both than is given, and one just inside the true gap may be missed.", "The search can miss holes that are trapped on separate anions, and the hybrid was given a further start for them only where its notes say so, on one choice of atoms. So a state with several holes may lie lower than any here, by some tenths of an eV or more, which would move or add levels on the valence band's side."], "on DD-RSH-CAM": ["Our DFT code then relaxed the perfect cell and eight of the defect's structures in DD-RSH-CAM, on the same lattice. The perfect cell's atoms moved by up to 0.01 Å, which gained 0.03 eV, and the defect's structures were given the same moves beforehand. The valence-band top and the gap of 3.68 eV are DD-RSH-CAM's by our DFT code for the crystal's own cell, whose atoms were relaxed likewise, but on a k-mesh and with its symmetry kept. That hardly changed the gap. DD-RSH-CAM's share of exact exchange falls from 100% at short range to 23% at long range, which is the inverse of the crystal's electronic permittivity, and is half way between at 0.3 Å.", "At a charge of +4 the last holes include some on the host's atoms, up to 6.9 Å from the guest. Their level of 1.04 eV is hardly deeper, if at all, than that of a hole in the perfect crystal, which we estimate at 1.22 eV. So that charge isn't counted. Whether a charge more positive than +2 is stable isn't known.", "At each structure's end our DFT code searched for a lower electronic state, with the net spin free. The atoms were held in that search, so it can miss a state that is lower only once they have moved. For the states that count it found none more than 0.03 eV lower.", "At a charge of +4 the defect was also relaxed from the structure and spin that it has in HSE06, which gave the state that counts, whose gain on relaxing is from there. At a charge of +2 the defect was also relaxed from the structure and spin that it has in HSE06, which gave no clearly lower state that it holds tightly.", "With r²SCAN, VASP also relaxed the states that are stable or nearly so in a larger supercell, of 160 atoms whose images lie 14.4 Å apart, and corrected them likewise. That changed their energies by −0.08 eV at +2, −0.04 eV at +1 and 0.00 eV at 0. One more state was run in that cell, but at a charge of +3, a carrier that was held in the first cell didn't stay localised there by our test, which can be too strict, so its energy is less sure. DD-RSH-CAM wasn't run in that cell, and its energies at those charges are given the same changes. Any other charge takes the change of the nearest one that was repeated.", "As the Fermi level rises through the gap, the defect's charge seems to go from +4 to +2, then +1, then 0. (+4/+2) isn't settled, and came out 1.04 eV above the valence-band top and 2.63 eV below the conduction-band bottom. It takes more than one electron at once (negative U), and there the charge +3 lies 0.42 eV higher. (+2/+1) lies 1.17 eV above the valence-band top and 2.50 eV below the conduction-band bottom. (+1/0) lies 1.45 eV above the valence-band top and 2.23 eV below the conduction-band bottom. No negative state was found to be stable in the gap.", "Counting from the valence-band top, the study from r²SCAN's energies, in HSE06's gap of 2.6 eV, has (+2/+1) at 0.48 eV; (+1/0) at 2.15 eV.", "At a charge of +4, with four unpaired electrons and 49% of the atoms' spin on one Mn, it has 6 O at 1.88 to 2.02 Å, where In had 6 O at 2.14 to 2.22 Å. At a charge of +2, with two unpaired electrons and 70% of the atoms' spin on one Mn, it has 6 O at 1.90 to 2.02 Å, where In had 6 O at 2.14 to 2.22 Å. At a charge of +1, with three unpaired electrons and 86% of the atoms' spin on one Mn, it has 6 O at 1.94 to 2.00 Å, where In had 6 O at 2.14 to 2.22 Å. At a charge of 0, with four unpaired electrons and 95% of the atoms' spin on one Mn, it has 6 O at 1.93 to 2.32 Å, where In had 6 O at 2.14 to 2.22 Å.", "The defect's own relaxation in DD-RSH-CAM gained 1.12 eV at +4, 0.98 eV at +3, 0.79 eV at +2, 0.03 eV at +1 and 0.04 eV at 0.", "At a charge of +1 the defect can capture an electron from the conduction-band bottom, which frees 2.23 eV. The atoms then move, by 2.5 amu^½ Å in mass-weighted distance, and give 1.47 eV to phonons, so the emission peaks at 0.76 eV. Of that relaxation, 0.26 eV is the correction for the cell's size, mostly for the ions' polarisation beyond it. The motion and its forces are only those within the cell. By the forces that set off that motion, the phonons' mean energy is 63 meV, and so the Huang–Rhys factor is 23. That makes the band 0.72 eV wide at half its height in the cold, and 0.78 eV at 300 K. The two states' parabolas cross 0.10 eV up, which is the classical barrier to capture without light. Any error in DD-RSH-CAM's gap passes into these energies. Stiff modes rule the phonons' mean energy, so the Huang–Rhys factor is a lower bound. This isn't the light of a transition within Mn's own d or f shells, which wasn't calculated. By these energies so much of what the capture frees goes to phonons that it would hardly give light, so its peak and width are only for information. This hybrid's light, as it's calculated here, wasn't checked against measurement.", "Where Mn has a partly filled d or f shell, its levels are less sure, since its starting structures and spins come from semilocal functionals, and a hybrid too can misplace such a shell. No run was made at a negative charge, since the search stops where PBEsol shows no level of the defect's own for more electrons, so such a state isn't ruled out.", "In the study in r²SCAN, the last hole at a charge of +2 is bound hardly more deeply, if at all, than one that traps itself in the perfect crystal, which gains 0.34 eV with its self-interaction avoided. So it may belong or pass to the host, and that charge may not be stable. In our tests on oxides of Zn, Cd or main-group metals, DD-RSH-CAM's gap was usually wider than the measured one, in nine of them by 0.7 eV on average. So this gap may be too wide, and levels may lie nearer one edge or both than is given.", "The search can miss holes that are trapped on separate anions, and the hybrid was given a further start for them only where its notes say so, on one choice of atoms. So a state with several holes may lie lower than any here, by some tenths of an eV or more, which would move or add levels on the valence band's side."]}, "run_times": ["HSE06 single point, with a search for lower states, in our DFT code (80 atoms): 14 s on one H100.", "HSE06 relaxation, with a search for lower states, in our DFT code, 7 runs (80 atoms): 13 to 61 s each on one H200.", "HSE06 band edges of the host in our DFT code (40 atoms): 54 s on 16 vCPUs (AMD EPYC).", "HSE06 relaxation of the host's own cell in our DFT code (40 atoms): 105 s on 8 vCPUs (AMD EPYC).", "HSE06 band edges of the host in our DFT code (40 atoms): 225 s on 8 vCPUs (Intel Xeon).", "HSE06 relaxation, with a search for lower states, in our DFT code, 3 runs (80 atoms): 25 to 43 s each on one H100.", "DD-RSH-CAM single point, with a search for lower states, in our DFT code (80 atoms): 454 s on 8 vCPUs (AMD EPYC).", "DD-RSH-CAM relaxation, with a search for lower states, in our DFT code (80 atoms): 398 s on 8 vCPUs (AMD EPYC).", "DD-RSH-CAM band edges of the host in our DFT code (40 atoms): 102 s on 16 vCPUs (AMD EPYC).", "DD-RSH-CAM relaxation of the host's own cell in our DFT code (40 atoms): 226 s on 8 vCPUs (Intel Xeon).", "DD-RSH-CAM band edges of the host in our DFT code (40 atoms): 318 s on 8 vCPUs (AMD EPYC).", "DD-RSH-CAM relaxation, with a search for lower states, in our DFT code, 4 runs (80 atoms): 23 to 160 s each on one H100.", "DD-RSH-CAM relaxation, with a search for lower states, in our DFT code, 6 runs (80 atoms): 19 to 76 s each on one H200.", "HSE06 single point, with a search for lower states, in our DFT code (80 atoms): 20 s on one H200.", "DD-RSH-CAM single point, with a search for lower states, in our DFT code (80 atoms): 38 s on one H200.", "HSE06 single point of a reference in our DFT code, 2 runs (1 to 29 atoms): 26 to 1,838 s each on 8 vCPUs (AMD EPYC).", "r²SCAN single point, with a search for lower states, in our DFT code, 4 runs (80 atoms): 42 to 127 s each on 8 vCPUs (AMD EPYC).", "r²SCAN single point of a reference in our DFT code, 2 runs (1 to 29 atoms): 4 to 104 s each on 8 vCPUs (AMD EPYC)."]}